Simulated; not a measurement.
{"material": "amorphous SiO₂/largely crystalline HfO₂ with an oxide layer of Ac", "family": "dipole layers between amorphous silica and largely crystalline hafnia", "design": {"dopant": "Ac", "codopant": null, "share": 50}, "added_cations_1e14_per_cm2": {"Ac": 7.26}, "method": "Learned potentials made this structure. NEP89 quenched the two films, and PET-MAD relaxed them, and then, with every mass set to 25 u, melted the middle of the stack at 5000 K, held it at 3200 K for 4.5 ps, cooled it to 1400 K in 9 ps and then to 100 K, and relaxed it. r²SCAN at 500 eV (PAW, Γ point, dipole correction) then relaxed it for up to 12 steps, towards 0.12 eV/Å. Atoms tagged 0 stayed where the potentials put them, and those tagged 2 moved as one body. The undoped stacks' and crystalline oxides' values were calculated beforehand in the DFT code, with the same PAW files. A threshold shift is the vacuum step of a blank, which is the same stack with a layer of HfO₂, less this stack's.", "check_against_measurements": "This method missed its check: for six elements, differences between mean shifts were 0.32 V off, where 0.25 was allowed and predicting no change gives 0.44. That supports a large change's direction, and not its size. The other quantities are unchecked. No measured shift was compared for Ac.", "limits": "There is no silicon channel, gate metal or fixed charge, and the layer was put at the interface by hand. The potentials have no explicit long-range electrostatics. PET-MAD's energies favour large dipoles more than r²SCAN's do, so it probably exaggerates differences between layers. The slab's free faces can set its gap. The melt's height is fixed by an assumed volume for each oxide, which the added thickness mostly repeats.", "note": "This is one small glass. Its step scatters from glass to glass by 0.6 to 1.2 V, depending on the layer, so only the mean of many is a prediction. A state's shares are as the DFT code divides it among the atoms, and another division would give other shares.", "zero_of_the_shifts": "The blank only adds HfO₂ to HfO₂, which should shift nothing, yet its vacuum step lies 0.26 ± 0.05 V from that of the stack with no layer, for an unknown cause. So the zero of these shifts is unsure by about that much, and those from the blank were mostly more negative than the measured ones.", "threshold_shift_of_all_cells_V": {"mean": -0.705, "standard_error": 0.076, "cells": 128, "mean_from_the_stack_with_no_layer": -0.44}, "r2SCAN": {"vacuum_step_hafnia_less_silica_eV": -0.025, "slab_gap_eV": 3.866, "highest_filled_state_shares": {"O": 0.96, "Si": 0.0, "Hf": 0.04, "Ac": 0.01}, "lowest_empty_state_shares": {"O": 0.63, "Si": 0.32, "Hf": 0.0, "Ac": 0.05}, "threshold_shift_V": -0.941, "largest_force_left_eV_per_angstrom": 0.098, "dopants": {"Ac": {"effective_coordination_number": 5.11, "oxygen_bond_angstrom": 2.494, "share_of_its_oxygens_on_Si": 0.6, "share_of_its_oxygens_on_Hf": 0.47}}, "Si_O_Si_bridges": 40, "oxygens_on_one_Si": 16, "O_O_bonds": 0}, "HSE06_on_that_structure": {"vacuum_step_hafnia_less_silica_eV": -0.093, "slab_gap_eV": 4.798}, "structure_from_the_learned_potentials": {"cell_angstrom": [10.5, 10.5, 30.0], "elements": "O Si Si Si O O O Si O O O O O O O Si O O Si Si O O Si O O Si O O Si O Si O Si O Si O O O Si O O O O O Si Si O O O Si O O O O Si O O Si O O O O O Si O Si O Si Si Si O O O O Hf O O O Hf Hf O Hf O Hf Hf O O Hf O O O O Hf O O O O Hf Hf O O O Hf O O Hf O O O O Hf O Hf Hf O O Hf Hf Hf O O O O O O O O O Hf O O Hf Hf Hf Hf O O O O Hf O O O O Ac Ac O O O O O Ac O Ac O O Ac Ac O Ac O O O Ac", "tags": "00010101100101010011101101110001011110000001000010010101011110101100010112121211111222221212111212222222112122211212121121221211112122121122211111111111111111111111", "positions_angstrom": [[7.743, 0.365, 5.591], [9.655, 6.299, 8.21], [7.18, 1.645, 6.466], [8.495, 6.257, 11.04], [1.966, 5.513, 5.793], [3.017, 3.908, 9.782], [10.245, 7.582, 7.425], [2.243, 9.456, 10.348], [1.071, 2.149, 11.121], [6.762, 8.245, 5.396], [7.498, 1.3, 8.044], [9.278, 1.002, 10.648], [8.402, 5.485, 7.559], [7.468, 10.101, 12.466], [0.429, 5.288, 8.131], [8.381, 0.994, 12.025], [3.124, 0.401, 6.817], [3.268, 7.054, 7.555], [0.071, 0.256, 14.2], [4.272, 7.284, 11.068], [7.306, 5.219, 10.84], [9.973, 4.476, 5.839], [4.089, 4.996, 16.41], [5.425, 8.406, 11.488], [5.882, 6.712, 7.384], [10.5, 7.848, 15.333], [7.935, 7.685, 11.618], [7.129, 9.846, 10.078], [1.796, 0.036, 7.687], [5.55, 1.588, 6.267], [4.544, 6.226, 8.142], [0.718, 9.946, 10.59], [3.195, 3.532, 8.234], [9.258, 6.707, 9.688], [9.793, 5.353, 13.6], [4.88, 3.544, 12.07], [0.658, 4.552, 13.984], [1.057, 1.199, 8.582], [6.973, 10.341, 8.593], [4.412, 6.795, 5.257], [4.245, 4.676, 7.76], [9.366, 8.758, 5.405], [4.045, 2.17, 8.342], [4.203, 6.658, 16.754], [7.913, 9.271, 5.986], [8.308, 4.665, 6.162], [7.144, 5.593, 5.358], [2.264, 9.379, 8.733], [4.017, 6.329, 12.312], [2.872, 6.86, 5.978], [5.365, 10.351, 8.235], [4.742, 6.461, 9.731], [7.734, 9.245, 7.634], [3.098, 0.046, 11.258], [6.051, 6.814, 5.772], [9.649, 5.622, 11.998], [7.751, 3.126, 6.136], [6.963, 8.944, 11.416], [0.521, 1.262, 15.349], [2.962, 1.815, 13.439], [9.283, 0.963, 13.435], [1.903, 3.441, 7.222], [9.915, 6.882, 14.193], [0.908, 4.65, 6.699], [2.832, 8.026, 10.832], [2.761, 0.327, 12.849], [0.64, 10.018, 6.716], [0.274, 8.526, 6.225], [4.538, 0.976, 7.385], [0.415, 1.036, 10.208], [1.712, 7.989, 5.587], [7.356, 2.221, 11.967], [8.842, 9.489, 19.056], [2.244, 5.799, 22.922], [9.687, 2.614, 20.64], [10.217, 2.303, 22.715], [0.152, 2.753, 18.831], [2.245, 9.299, 22.925], [4.98, 2.182, 20.612], [7.086, 5.616, 20.58], [3.141, 2.719, 20.152], [10.359, 5.805, 20.612], [0.656, 7.649, 20.942], [3.711, 9.298, 24.322], [6.375, 0.555, 23.22], [7.49, 2.306, 22.923], [4.963, 5.804, 22.738], [6.375, 7.553, 23.22], [1.049, 0.633, 20.918], [5.006, 0.552, 24.695], [1.228, 10.302, 13.197], [7.821, 4.055, 24.739], [10.226, 9.584, 20.502], [6.025, 3.968, 21.067], [0.891, 4.023, 21.01], [7.488, 9.304, 22.925], [5.239, 9.346, 15.826], [3.711, 2.297, 24.322], [8.968, 2.303, 24.303], [10.26, 7.553, 24.67], [7.819, 0.556, 24.738], [10.216, 5.802, 22.715], [3.71, 5.798, 24.32], [4.962, 9.303, 22.739], [1.023, 9.575, 18.914], [2.359, 0.542, 19.182], [2.563, 7.547, 24.738], [3.381, 9.814, 17.663], [2.563, 4.048, 24.738], [5.006, 7.549, 24.695], [1.131, 0.548, 23.203], [6.379, 7.496, 21.079], [5.169, 8.375, 17.583], [1.131, 4.048, 23.2], [0.921, 5.534, 18.908], [2.562, 0.548, 24.743], [6.959, 3.246, 17.856], [8.968, 5.802, 24.302], [1.902, 3.68, 19.0], [3.877, 4.963, 14.802], [10.261, 4.05, 24.671], [2.331, 1.966, 17.737], [10.258, 0.553, 24.671], [5.006, 4.052, 24.696], [6.11, 9.604, 18.85], [4.964, 2.305, 22.739], [6.284, 0.518, 21.027], [8.571, 4.422, 17.026], [5.136, 9.145, 20.604], [4.126, 7.918, 19.362], [2.245, 2.297, 22.924], [8.302, 6.363, 17.663], [1.13, 7.549, 23.2], [8.966, 9.302, 24.303], [7.609, 0.51, 19.284], [7.49, 5.803, 22.923], [8.789, 4.484, 20.941], [3.866, 0.234, 20.42], [7.821, 7.553, 24.737], [6.375, 4.054, 23.221], [10.216, 9.303, 22.715], [5.43, 4.072, 16.618], [8.972, 0.714, 20.842], [5.562, 2.066, 18.709], [6.262, 3.652, 13.952], [2.449, 3.836, 12.096], [9.944, 9.376, 14.925], [8.776, 6.632, 19.577], [8.562, 4.53, 14.222], [3.663, 9.879, 13.792], [7.997, 2.578, 19.466], [0.086, 3.408, 16.127], [1.605, 7.867, 15.501], [3.732, 7.562, 14.366], [7.747, 1.327, 17.253], [5.991, 1.574, 14.986], [6.008, 3.454, 10.203], [3.774, 0.975, 15.853], [9.924, 7.317, 16.764], [7.409, 10.3, 15.469], [6.755, 5.235, 18.671], [2.78, 4.554, 17.285], [6.975, 7.62, 16.986], [1.92, 7.574, 18.123]]}, "structure_after_r2SCAN": {"cell_angstrom": [10.5, 10.5, 30.0], "elements": "O Si Si Si O O O Si O O O O O O O Si O O Si Si O O Si O O Si O O Si O Si O Si O Si O O O Si O O O O O Si Si O O O Si O O O O Si O O Si O O O O O Si O Si O Si Si Si O O O O Hf O O O Hf Hf O Hf O Hf Hf O O Hf O O O O Hf O O O O Hf Hf O O O Hf O O Hf O O O O Hf O Hf Hf O O Hf Hf Hf O O O O O O O O O Hf O O Hf Hf Hf Hf O O O O Hf O O O O Ac Ac O O O O O Ac O Ac O O Ac Ac O Ac O O O Ac", "tags": "00010101100101010011101101110001011110000001000010010101011110101100010112121211111222221212111212222222112122211212121121221211112122121122211111111111111111111111", "positions_angstrom": [[7.743, 0.365, 5.591], [9.655, 6.299, 8.21], [7.18, 1.645, 6.466], [8.605, 6.286, 11.152], [1.966, 5.513, 5.793], [2.96, 3.968, 9.736], [10.245, 7.582, 7.425], [2.305, 9.512, 10.342], [1.052, 2.191, 11.103], [6.762, 8.245, 5.396], [7.498, 1.3, 8.044], [9.297, 0.985, 10.587], [8.402, 5.485, 7.559], [7.551, 10.17, 12.454], [0.429, 5.288, 8.131], [8.473, 1.048, 12.009], [3.124, 0.401, 6.817], [3.268, 7.054, 7.555], [0.268, 0.274, 14.084], [4.338, 7.309, 11.067], [7.395, 5.249, 11.081], [9.973, 4.476, 5.839], [4.537, 5.391, 16.462], [5.525, 8.386, 11.552], [5.882, 6.712, 7.384], [10.773, 7.98, 15.308], [8.061, 7.756, 11.654], [7.134, 9.825, 10.062], [1.796, 0.036, 7.687], [5.55, 1.588, 6.267], [4.544, 6.226, 8.142], [0.771, 9.966, 10.586], [3.195, 3.532, 8.234], [9.274, 6.643, 9.708], [9.955, 5.364, 13.714], [4.908, 3.621, 12.014], [0.796, 4.527, 14.045], [1.057, 1.199, 8.582], [6.973, 10.341, 8.593], [4.412, 6.795, 5.257], [4.245, 4.676, 7.76], [9.366, 8.758, 5.405], [4.045, 2.17, 8.342], [4.653, 7.058, 16.706], [7.913, 9.271, 5.986], [8.308, 4.665, 6.162], [7.144, 5.593, 5.358], [2.264, 9.379, 8.733], [4.046, 6.35, 12.289], [2.872, 6.86, 5.978], [5.365, 10.351, 8.235], [4.794, 6.508, 9.711], [7.734, 9.245, 7.634], [3.19, 0.16, 11.12], [6.051, 6.814, 5.772], [9.808, 5.743, 12.108], [7.751, 3.126, 6.136], [7.049, 8.981, 11.446], [0.772, 1.193, 15.28], [3.025, 1.938, 13.319], [9.457, 1.009, 13.36], [1.903, 3.441, 7.222], [10.074, 6.851, 14.407], [0.908, 4.65, 6.699], [2.934, 8.106, 10.827], [2.901, 0.455, 12.725], [0.64, 10.018, 6.716], [0.274, 8.526, 6.225], [4.538, 0.976, 7.385], [0.439, 1.052, 10.21], [1.712, 7.989, 5.587], [7.463, 2.279, 11.959], [9.264, 9.974, 18.976], [2.696, 6.205, 22.884], [10.09, 3.043, 20.628], [10.669, 2.709, 22.678], [0.515, 3.124, 18.829], [2.697, 9.705, 22.887], [5.403, 2.575, 20.568], [7.494, 6.036, 20.572], [3.598, 3.133, 20.062], [10.776, 6.223, 20.576], [1.086, 8.046, 20.931], [4.163, 9.704, 24.284], [6.827, 0.961, 23.183], [7.942, 2.712, 22.885], [5.414, 6.21, 22.7], [6.827, 7.959, 23.183], [1.506, 0.985, 20.889], [5.458, 0.958, 24.657], [1.404, 10.335, 13.056], [8.273, 4.461, 24.701], [10.654, 9.983, 20.435], [6.458, 4.363, 21.044], [1.318, 4.422, 20.987], [7.94, 9.71, 22.888], [5.528, 9.637, 15.721], [4.162, 2.703, 24.285], [9.419, 2.709, 24.265], [10.712, 7.959, 24.632], [8.271, 0.962, 24.7], [10.668, 6.208, 22.678], [4.161, 6.204, 24.282], [5.414, 9.709, 22.701], [1.451, 9.915, 18.882], [2.789, 0.881, 19.11], [3.014, 7.953, 24.701], [3.775, 10.184, 17.649], [3.015, 4.454, 24.7], [5.458, 7.955, 24.658], [1.583, 0.954, 23.166], [6.82, 7.928, 21.066], [5.561, 8.782, 17.53], [1.582, 4.454, 23.163], [1.285, 5.91, 18.885], [3.014, 0.954, 24.706], [7.381, 3.748, 17.83], [9.419, 6.208, 24.265], [2.294, 4.058, 18.953], [4.236, 5.266, 14.877], [10.713, 4.456, 24.633], [2.623, 2.319, 17.673], [10.71, 0.959, 24.633], [5.458, 4.458, 24.659], [6.552, 10.052, 18.763], [5.415, 2.711, 22.702], [6.748, 0.922, 21.002], [8.966, 4.926, 17.082], [5.596, 9.565, 20.529], [4.588, 8.326, 19.332], [2.697, 2.703, 22.887], [8.702, 6.833, 17.69], [1.582, 7.955, 23.163], [9.418, 9.708, 24.265], [8.031, 0.997, 19.26], [7.941, 6.209, 22.886], [9.206, 4.908, 20.937], [4.315, 0.645, 20.374], [8.272, 7.959, 24.7], [6.827, 4.46, 23.184], [10.668, 9.709, 22.678], [5.892, 4.498, 16.622], [9.411, 1.133, 20.805], [6.115, 2.403, 18.716], [6.374, 3.918, 13.887], [2.443, 3.962, 12.078], [10.106, 9.404, 14.756], [9.168, 7.086, 19.622], [8.693, 4.542, 14.266], [3.881, 10.065, 13.636], [8.425, 3.032, 19.46], [0.069, 3.239, 16.258], [1.89, 8.036, 15.35], [4.068, 7.785, 14.285], [8.368, 1.968, 17.088], [6.179, 1.855, 15.028], [6.088, 3.498, 10.228], [3.953, 1.185, 15.674], [10.352, 7.713, 16.857], [7.704, 10.649, 15.488], [7.119, 5.711, 18.679], [3.335, 5.018, 17.476], [7.405, 8.095, 16.942], [2.323, 7.883, 18.009]]}, "run_times": ["melt and quench of 2 cells with the learned potential PET-MAD, 64 runs (164 atoms): 2,915 to 5,634 s each on 4 vCPUs (AMD EPYC, Intel Xeon).", "r²SCAN relaxation, 128 runs (164 atoms): 361 to 2,056 s each on 16 vCPUs (AMD EPYC, Intel Xeon).", "HSE06 single point, 4 runs (164 atoms): 862 to 1,192 s each on 16 vCPUs (AMD EPYC)."]}